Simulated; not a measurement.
{"formula": "Dy2O3", "space_group": "Ia-3", "property": "a dopant's or impurity's charge states, levels and formation energy", "of": {"defect": "interstitial K"}, "series": ["Guests between the atoms in Dy2O3 (Ia-3)", "K between the atoms in different crystals"], "results": {"r²SCAN": {"method": {"name": "r²SCAN supercell at one k-point, searched from several starting structures in PBEsol, corrected for its size, and set against HSE06's band edges, with the energies of the states that are stable or nearly so from a larger supercell of 160 atoms", "program": "VASP 6.6.1 for the supercells and the alignment of the band edges, and our DFT code for the host's permittivities, gap in HSE06 and competing phases, with our own scripts for the search, the relaxations and the size correction", "known_error": "As it's run here, against 10 measured levels of interstitials (all in Si or Ge), this method was 0.08 eV off on average, or 7% of the gap (18% at worst), where guessing mid-gap is 27% off. Any that it didn't find in the gap (2) count as at its edge. That passed our mark. The tests of the method as it's run here weren't blind: the calculation, and our rules for which values count, were refined after results on those cases had been seen, though nothing was fitted to them. Formation energies were checked only for 8 interstitial 3d metals in Si, and were 0.43 eV (16%) from measured ones on average, and mostly too low.", "formation_energies": "They are VASP's, all lowered by 0.15 eV, which is our DFT code's difference from it on single points at a charge of +1, each with its own elements. That is because VASP's PAW files here are lighter. For these runs in our DFT code, VASP's structures were stretched evenly by 0.67% in length, to its own lattice for this crystal."}, "values": {"host_band_gap_in_HSE06_eV": 5.45, "stable_charges": [1, 0], "further_charges_may_be_stable": true, "transition_levels": [{"charges": "+1/0", "above_valence_band_eV": null, "below_conduction_band_eV": null}], "formation_energy_with_fermi_level_at_valence_band_top_eV": {"+1": -0.61, "0": null, "-1": 9.35}, "formation_energy_with_fermi_level_in_mid_gap_eV": 2.12, "growth_for_these_energies": {"favours_the_defect": "most", "chemical_potentials_from_elements_at_0_K_eV": {"K": 0.0}, "in_equilibrium_with": ["elemental K"]}, "unpaired_electrons": {"+1": 0, "0": 1}}, "bader_charges": {"method": "Bader's partition of r²SCAN's density in our DFT code, on VASP's structures and spins, in units of e. They are usually much smaller than formal charges. For these runs in our DFT code, VASP's structures were stretched evenly by 0.67% in length, to its own lattice for this crystal.", "by_the_cell's_charge": {"+1": {"guest": 0.73, "nearest_neighbours": [{"element": "Dy", "count": 4, "mean_charge": 2.13, "in_the_perfect_crystal": 2.16}, {"element": "O", "count": 6, "mean_charge": -1.44, "in_the_perfect_crystal": -1.44}]}}}, "second_code": {"method": "Our DFT code repeated the stable states in r²SCAN as single points on VASP's structures and spins, with its own PAW files and its own energies of the elements. It then searched each for a lower electronic state, with the spin free and the atoms held. The structures, the band edges, any change in a larger supercell and any hydrogen-like estimate are taken from the first calculation, so those aren't checked. For these runs in our DFT code, VASP's structures were stretched evenly by 0.67% in length, to its own lattice for this crystal. For a localised carrier only the closed shell at its structure was repeated, since its energy is taken from that.", "formation_energy_from_the_elements_in_mid_gap": {"VASP_eV": 2.27, "dft_eV": 2.12, "difference_as_percent": -6.7}, "search_by_charge": {"+1": "It found no state more than 0.05 eV lower."}}}, "HSE06": {"method": {"name": "HSE06 supercell at one k-point, with the atoms relaxed from where r²SCAN left them after a search in PBEsol, and corrected for its size, with r²SCAN's changes of energy in a larger supercell of 160 atoms", "program": "Our DFT code, after the semilocal runs in VASP 6.6.1, with our own scripts for the search, the relaxations and the size correction", "known_error": "As it's run here, against 9 measured levels of interstitials (all in Si or Ge), this method was 0.13 eV off on average, or 12% of the gap (28% at worst), where guessing mid-gap is 26% off. Any that it didn't find in the gap (2) count as at its edge. That missed our pass mark, since it lacked over a fifth of the levels. It gave no value for 1 more. The tests of the method as it's run here weren't blind: the calculation, and our rules for which values count, were refined after results on those cases had been seen, though nothing was fitted to them."}, "values": {"host_band_gap_eV": 5.46, "stable_charges": [1, 0], "further_charges_may_be_stable": true, "transition_levels": [{"charges": "+1/0", "above_valence_band_eV": 4.71, "below_conduction_band_eV": 0.75}], "capture_of_a_carrier": {"charge_before": 0, "captures": "hole", "zero_phonon_line_eV": 4.71, "relaxation_energy_eV": 1.11, "mean_phonon_energy_meV": 47, "huang_rhys_factor": 23.6, "classical_barrier_to_nonradiative_capture_eV": 2.91, "emission_peak_if_radiative_eV": 3.6, "emission_width_at_300_K_eV": 0.64}}}, "DD-RSH-CAM": {"method": {"name": "DD-RSH-CAM supercell at one k-point, with the atoms relaxed from where r²SCAN left them after a search in PBEsol, and corrected for its size, with r²SCAN's changes of energy in a larger supercell of 160 atoms", "program": "Our DFT code, after the semilocal runs in VASP 6.6.1, with our own scripts for the search, the relaxations and the size correction", "known_error": "As it's run here, against 9 measured levels of interstitials (all in Si or Ge), this method was 0.23 eV off on average, or 20% of the gap (54% at worst), and mostly too high, where guessing mid-gap is 26% off. Any that it didn't find in the gap (2) count as at its edge. That missed our pass mark, since it lacked over a fifth of the levels. It gave no value for 1 more. The tests of the method as it's run here weren't blind: the calculation, and our rules for which values count, were refined after results on those cases had been seen, though nothing was fitted to them."}, "values": {"host_band_gap_eV": 6.73, "stable_charges": [1, 0], "further_charges_may_be_stable": true, "transition_levels": [{"charges": "+1/0", "above_valence_band_eV": 5.65, "below_conduction_band_eV": 1.07}], "capture_of_a_carrier": {"charge_before": 0, "captures": "hole", "zero_phonon_line_eV": 5.65, "relaxation_energy_eV": 1.15, "mean_phonon_energy_meV": 49, "huang_rhys_factor": 23.4, "classical_barrier_to_nonradiative_capture_eV": 4.42, "emission_peak_if_radiative_eV": 4.51, "emission_width_at_300_K_eV": 0.65}}}}, "agreement": "The functionals r²SCAN, HSE06 and DD-RSH-CAM agree that this defect can turn positive (a donor level), and that it is stable at a charge of +1 and 0. A level counts here however deep it is, and needn't dope the crystal. Further charges may be stable in each. The one level that can be compared is (+1/0): HSE06 and DD-RSH-CAM put it 86% and 84% of the way up their gaps, and differ by 2% of the gap. Levels that aren't settled in r²SCAN are left out of this comparison, and may differ more. These results aren't independent: the hybrids start from r²SCAN's structures and spins, or from each other's, and try no other charge, and r²SCAN takes HSE06's band edges.", "formation_energy_from_the_elements_in_mid_gap": {"about": "The guest comes from its element at 0 K, and any atom that it replaces returns to its own, so no compound limits their chemical potentials. The Fermi level is in the middle of HSE06's gap, and each method has its own lowest charge there. The elements have r²SCAN's structures and magnetic orders in each method, but for weak moments and moves worth under 0.05 eV, and any change that r²SCAN found in a larger supercell is added in each. Unless it's noted otherwise, the r²SCAN and rev-vdW-DF2 values are VASP's, shifted by our DFT code's difference from it on single points in r²SCAN. The HSE06 value comes from the same code and supercells as its levels, with no dispersion forces. The rev-vdW-DF2 value comes from single points in VASP on r²SCAN's structures and spins, at each charge within 0.5 eV of the lowest in r²SCAN. HSE06's and rev-vdW-DF2's formation energies haven't been checked against measurements.", "r²SCAN": {"program": "VASP, shifted towards our DFT code", "charge": 1, "energy_eV": 2.12}, "HSE06": {"no_value": "It isn't settled in this method."}, "rev-vdW-DF2": {"program": "VASP, shifted towards our DFT code", "charge": 1, "energy_eV": 2.09}, "agreement": {"on_the_sign": "they agree", "spread_eV": 0.03, "spread_as_percent_of_the_mean_size": 1}}, "explaining_quantities": {"about": "These are for the first supercell, and the charges that came out stable, except those whose energy is only an estimate. Each functional relaxes from the last one's structure, and stops once it's predicted to gain under 8 meV more (16 in r²SCAN, after its first step), so distances may be a few hundredths of an Å off its own minimum, or still the last one's. One k-point can split bonds that should be equal, by as much as 6% for a soft centre in a narrow gap, and so a splitting of that size doesn't show a real distortion. A guest's move off its site may be false too. Orbitals are Kohn–Sham ones at the supercell's one k-point, which misses the band edges, and count from that functional's own valence-band top with no correction for the cell's charge, so they aren't transition levels. The nearest atoms needn't all be bonded.", "host_band_edges_on_r²SCAN's_structure_with_the_mean_potentials_aligned": {"r²SCAN": {"valence_band_top_eV": 0.0, "conduction_band_bottom_eV": 4.52}, "HSE06": {"valence_band_top_eV": -0.75, "conduction_band_bottom_eV": 4.7}}, "host_static_permittivity_in_r²SCAN_principal_values": [12.7, 12.7, 12.7], "r²SCAN": {"moments_and_shares": "within VASP's atomic spheres", "by_charge": {"+1": {"no_atom_moved_in_this_functional": true, "nearest_atoms_Å": {"O": [2.45, 2.45, 2.46, 2.47, 2.47, 2.47], "Dy": [2.68, 2.68, 2.68, 2.73]}, "largest_move_of_a_host_atom_Å": 0.33, "the_cell's_moment_μB": 0, "highest_filled_orbital": {"eV": -0.06, "percent_on_the_guest": 0}, "lowest_empty_orbital": {"eV": 4.76, "percent_on_the_guest": 7}}, "0": {"is_settled": false, "nearest_atoms_Å": {"O": [2.43, 2.43, 2.43, 2.53, 2.54, 2.54], "Dy": [2.74, 2.74, 2.74, 2.75]}, "largest_move_of_a_host_atom_Å": 0.56, "percent_of_the_trapped_carrier_on_the_guest": 3}}}, "HSE06": {"moments_and_shares": "Hirshfeld's and Voronoi's, in our DFT code", "by_charge": {"+1": {"no_atom_moved_in_this_functional": true, "nearest_atoms_Å": {"O": [2.45, 2.45, 2.45, 2.47, 2.47, 2.47], "Dy": [2.68, 2.68, 2.69, 2.73]}, "largest_move_of_a_host_atom_Å": 0.33, "the_cell's_moment_μB": 0, "highest_filled_orbital": {"eV": -0.07, "percent_on_the_guest": 0}, "lowest_empty_orbital": {"eV": 5.76, "percent_on_the_guest": 3}}, "0": {"nearest_atoms_Å": {"O": [2.41, 2.42, 2.41, 2.52, 2.52, 2.52], "Dy": [2.73, 2.73, 2.73, 2.75]}, "largest_move_of_a_host_atom_Å": 0.55, "the_cell's_moment_μB": 1, "moment_on_the_guest_μB": 0.02, "highest_filled_orbital": {"eV": 3.96, "percent_on_the_guest": 2}, "lowest_empty_orbital": {"eV": 5.79, "percent_on_the_guest": 2}}, "-1": {"is_settled": false, "nearest_atoms_Å": {"O": [2.38, 2.42, 2.46, 2.47, 2.49, 2.5], "Dy": [2.71, 2.74, 2.77, 2.78]}, "largest_move_of_a_host_atom_Å": 0.5, "the_cell's_moment_μB": 2, "moment_on_the_guest_μB": 0.02, "highest_filled_orbital": {"eV": 4.14, "percent_on_the_guest": 0}, "lowest_empty_orbital": {"eV": 5.71, "percent_on_the_guest": 1}}}}, "DD-RSH-CAM": {"moments_and_shares": "Hirshfeld's and Voronoi's, in our DFT code", "by_charge": {"+1": {"nearest_atoms_Å": {"O": [2.44, 2.44, 2.44, 2.46, 2.46, 2.46], "Dy": [2.68, 2.68, 2.68, 2.72]}, "largest_move_of_a_host_atom_Å": 0.33, "the_cell's_moment_μB": 0, "highest_filled_orbital": {"eV": -0.07, "percent_on_the_guest": 0}, "lowest_empty_orbital": {"eV": 7.09, "percent_on_the_guest": 2}}, "0": {"nearest_atoms_Å": {"O": [2.41, 2.41, 2.41, 2.51, 2.51, 2.51], "Dy": [2.73, 2.73, 2.73, 2.74]}, "largest_move_of_a_host_atom_Å": 0.54, "the_cell's_moment_μB": 1, "moment_on_the_guest_μB": 0.02, "highest_filled_orbital": {"eV": 4.46, "percent_on_the_guest": 2}, "lowest_empty_orbital": {"eV": 7.11, "percent_on_the_guest": 1}}, "-1": {"is_settled": false, "nearest_atoms_Å": {"O": [2.37, 2.42, 2.45, 2.47, 2.48, 2.5], "Dy": [2.7, 2.73, 2.76, 2.77]}, "largest_move_of_a_host_atom_Å": 0.49, "the_cell's_moment_μB": 2, "moment_on_the_guest_μB": 0.02, "highest_filled_orbital": {"eV": 4.64, "percent_on_the_guest": 0}, "lowest_empty_orbital": {"eV": 7.03, "percent_on_the_guest": 1}}}}}, "structure": {"host": {"relaxed_in": "r²SCAN", "relaxed_by": "VASP 6.6.1", "cell": {"a": 10.599}, "sites": [["Dy", "8a", 0, 0, 0], ["Dy", "24d", 0.2823, 0, 0.25], ["O", "48e", 0.0986, 0.1412, 0.6295]], "starting_structure": "a calculated one from the Materials Project"}, "defect_in_r²SCAN": {"supercell_vectors_Å": [[0.0, 0.0, -10.599], [0.0, 10.599, 0.0], [10.599, 0.0, 0.0]], "the_16_nearest_atoms_from_the_guest_by_charge_Å": {"+1": [["O", -0.02, -2.45, 0.09], ["O", 0.09, -0.02, -2.45], ["O", -2.45, 0.09, -0.02], ["O", 0.0, -0.37, 2.44], ["O", 2.44, 0.0, -0.37], ["O", -0.37, 2.44, 0.0], ["Dy", 1.73, -1.52, 1.38], ["Dy", 1.37, 1.73, -1.52], ["Dy", -1.52, 1.38, 1.73], ["Dy", -1.58, -1.58, -1.58], ["O", 2.87, 0.06, 2.53], ["O", 0.06, 2.53, 2.87], ["O", 2.53, 2.88, 0.06], ["O", -0.35, -2.92, -2.79], ["O", -2.92, -2.79, -0.34], ["O", -2.79, -0.34, -2.92]], "0, not settled": [["O", 0.25, 0.12, -2.41], ["O", -2.41, 0.25, 0.13], ["O", 0.12, -2.41, 0.25], ["O", -0.22, 2.52, 0.12], ["O", 0.12, -0.22, 2.52], ["O", 2.52, 0.12, -0.22], ["Dy", -1.39, 1.49, 1.83], ["Dy", 1.83, -1.39, 1.49], ["Dy", 1.49, 1.83, -1.39], ["Dy", -1.59, -1.59, -1.59], ["O", -2.68, -0.16, -2.82], ["O", -2.82, -2.68, -0.15], ["O", -0.15, -2.82, -2.68], ["O", 3.0, 0.18, 2.66], ["O", 2.66, 3.0, 0.19], ["O", 0.19, 2.66, 3.0]]}}}, "notes": {"on all the methods": ["Charges from +1 to −1 were calculated, in a supercell of 80 atoms whose images lie 10.6 Å apart. There, at one mean-value k-point, away from Γ, VASP relaxed 87 defect structures with PBEsol, and then, with r²SCAN, the best at each charge that the defect held. A relaxation stops, often at its first step in the second functional, once it is predicted to gain under 4 meV more in the first or 8 meV in the second (16 after its first step), and that gain is counted. One that runs out of steps may have up to 50 meV left. The size correction (after Kumagai and Oba) uses a static permittivity of 12.7. Of the structures in PBEsol, 72 began from random places, at charges of +1, 0 and −1. An earlier best structure at each such charge was also relaxed further in PBEsol, towards a tolerance of 0.2 meV. Where PBEsol left other forms near the best there, the lowest few were relaxed in r²SCAN too. That stage, with its finds carried to nearby charges, lowered the first supercell's own state by 0.10 eV at −1.", "Only its likeliest places and some random ones were calculated, so a lower one may have been missed.", "A guest that takes a host atom's site, and leaves that atom between the others, can count as this defect too, but the search often misses such forms. The values aren't compared with those of the two as separate defects, which may cost less.", "Only the nearest neighbours are listed, so longer bonds may be left out.", "Every value leaves out spin–orbit coupling, which in r²SCAN narrows the host's gap by 0.02 eV (0%).", "The host was relaxed with its symmetry kept. On a coarser k-mesh that both codes took, VASP's gap with the supercell's PAW files differs from our DFT code's in HSE06 by +0.041 eV (+0.7%), and in DD-RSH-CAM by +0.044 eV (+0.7%). The conduction-band bottom is set by our DFT code's gap, so depths below it from VASP's cells would change by as much against VASP's own.", "DD-RSH-CAM's share of exact exchange comes from the electronic permittivity in r²SCAN, and wasn't made self-consistent. Fitted to the screening in the random-phase approximation on r²SCAN's bands, its inverse range is 1.41 Å⁻¹.", "The search can still miss a lower structure. In 91 settled defects of a random sample, twelve further random starting structures at each charge that they held lowered the least energy at some Fermi level by over 0.1 eV in 11, in r²SCAN's first supercell. The median of those falls was 0.4 eV (17% of the gap), and the largest 1.9 eV. Counting unstable charges too, 27 of 424 states fell by over 0.1 eV. This record's search had one more round than was tested there, and how often that still misses a structure wasn't measured.", "Our DFT code ran the hybrids, and any G₀W₀, on VASP's lattice, where its own r²SCAN has this crystal under a pressure of 3.3 GPa. ", "At a charge of −1, the search's last stage replaced its earlier state, for a gain of under 0.5 eV. That earlier state could still be the lower in a larger supercell or a hybrid.", "To scale any error here, 0.1 eV is 1.8% of this crystal's gap in HSE06. The tests and other runs of ours that the methods' notes cite mostly used earlier builds of the programs."], "on r²SCAN": ["Aligned by the mean electrostatic potential, HSE06's valence-band top lies 0.75 eV below r²SCAN's, and its conduction-band bottom 0.18 eV above r²SCAN's, whose gap is 4.52 eV with the supercell's settings. The 4f electrons of Dy are held in the core, so any band edge, level or trapping that they would bring is left out. Unless it is said below, a deep level stays put while those edges move, so its depth changes by that edge's shift.", "With r²SCAN, VASP also relaxed the states that are stable or nearly so in a larger supercell, of 160 atoms whose images lie 15.0 Å apart, and corrected them likewise. That changed their energies by 0.00 eV at +1, −0.02 eV at 0, −0.03 eV at 0 with the electron trapped and −0.03 eV at −1. The results include those changes, while the structures and the relaxation that follows a capture are the first cell's. Any other charge takes the change of the nearest one that was repeated without a trapped carrier. Counting from the valence-band top, the first cell alone gave (+1/0) at 4.49 eV. Not all of that is settled.", "It isn't known whether the defect can turn negative.", "At a charge of +1, it has 6 O at 2.46 Å and 4 Dy at 2.68 to 2.73 Å. At a charge of 0 the defect has the localised electron. 41% of its orbital is on one Dy, with 30% in all on three more Dy nearby. The first Dy's 6 bonds to O, of 2.19 to 2.45 Å, change by between −0.01 and +0.21 Å. The Dy moves 0.23 Å relative to those neighbours.", "The following capture's numbers are only for information, and aren't settled, since the energy of one of its two charges isn't. At a charge of 0 the defect can capture a hole from the valence-band top, which frees 4.45 eV. The atoms then move, by 4.0 amu^½ Å in mass-weighted distance, and give 1.18 eV to phonons, so the emission peaks at 3.26 eV. Of that relaxation, 0.28 eV is the correction for the cell's size, mostly for the ions' polarisation beyond it. The motion and its forces are only those within the cell. By the forces that set off that motion, the phonons' mean energy is 47 meV, and so the Huang–Rhys factor is 25. That makes the band 0.55 eV wide at half its height in the cold, and 0.65 eV at 300 K. The two states' parabolas cross 2.2 eV up, which is the classical barrier to capture without light. Any error in HSE06's gap passes into these energies.", "At a charge of 0 the electron is loosely trapped. In our tests such ones came out up to 1.1 eV deeper than in HSE06, so that charge's energy and levels aren't settled.", "These numbers aren't settled, and are only for information. With the Fermi level at the valence-band top, the formation energy came out at 3.84 eV at a charge of 0. A localised carrier's energy is from an orbital of the distorted cell without it, and moves with its band edge from r²SCAN to HSE06. Counted from the valence-band top, the runs put the level (+1/0) at 4.45 eV.", "With the Fermi level less than 0.61 eV above the valence-band top its energy is below zero, so it would form until it had pushed the Fermi level back.", "HSE06 often makes so wide a gap too narrow, by a few tenths of an eV or, in the widest, by over 2 eV, so levels may lie further from one edge or both than is given, and one just inside the true gap may be missed. The edges' error also passes into the formation energies of charged states, and of those with a shallow or localised carrier.", "The chemical potentials rest on energies at 0 K in r²SCAN, by our DFT code, of the elements, the host and any competing phases, each relaxed within its symmetry and searched for lower magnetic states in small cells. Those phases were picked from lists of known and predicted crystals by earlier calculations and learned potentials' estimates, so one may have been missed. Unmeasured cells that seem to be only the host with a little of the guest weren't counted.", "In our DFT code's runs too the 4f electrons of Dy were held in the core, which can put a potential that is counted from the metal some tenths of an eV off."], "on HSE06": ["Our DFT code then relaxed the perfect cell and five of the defect's structures in HSE06, on the same lattice. The perfect cell's atoms hardly moved. The valence-band top and the gap of 5.46 eV are HSE06's by our DFT code for the crystal's own cell, whose atoms were relaxed likewise, but on a k-mesh and with its symmetry kept. That widened the gap by 0.01 eV. The 4f electrons of Dy are held in the core, so any band edge, level or trapping that they would bring is left out.", "A charge more negative than 0 would be unusual for this defect, and isn't counted.", "At each structure's end our DFT code searched for a lower electronic state, with the net spin free. The atoms were held in that search, so it can miss a state that is lower only once they have moved. For the states that count it found none more than 0.03 eV lower.", "With r²SCAN, VASP also relaxed the states that are stable or nearly so in a larger supercell, of 160 atoms whose images lie 15.0 Å apart, and corrected them likewise. That changed their energies by 0.00 eV at +1, −0.03 eV at 0 and −0.03 eV at −1. HSE06 wasn't run in that cell, and its energies at those charges are given the same changes. Any other charge takes the change of the nearest one that was repeated without a trapped carrier. Where its own electron is spread and not trapped, that state takes the change of the one without it.", "As the Fermi level rises through the gap, the defect's charge seems to go from +1 to 0, then −1. (+1/0) lies 4.71 eV above the valence-band top and 0.75 eV below the conduction-band bottom. (0/−1) isn't settled, and came out 5.22 eV above the valence-band top and 0.25 eV below the conduction-band bottom.", "Counting from the valence-band top, the study from r²SCAN's energies, in HSE06's gap of 5.45 eV on r²SCAN's structure, has (+1/0) at 4.45 eV. That study's energy at a charge of 0 isn't plain r²SCAN's, whose self-interaction tends to spread a carrier. The trapped electron's energy is taken from its orbital, as calculated in the same structure without that carrier. Not all of that study's levels are settled.", "At a charge of +1, it has 6 O at 2.46 Å and 4 Dy at 2.68 to 2.73 Å. At a charge of 0, with one unpaired electron and 74% of the atoms' spin on four Dy, it has 6 O at 2.41 to 2.52 Å and 4 Dy at 2.74 Å. At a charge of −1, with two unpaired electrons and 73% of the atoms' spin on eight Dy, it has 6 O at 2.38 to 2.50 Å and 4 Dy at 2.71 to 2.78 Å.", "The defect's own relaxation in HSE06 gained 0.00 eV at +1, 0.02 eV at 0 and 0.01 eV at −1. With self-interaction taken out, the study in r²SCAN traps an electron 1.01 eV from the conduction-band bottom, at a charge of 0. Methods can differ by half an eV or more on such a carrier, even on one structure.", "At a charge of 0 the defect can capture a hole from the valence-band top, which frees 4.71 eV. The atoms then move, by 4.1 amu^½ Å in mass-weighted distance, and give 1.11 eV to phonons, so the emission peaks at 3.60 eV. Of that relaxation, 0.20 eV is the correction for the cell's size, mostly for the ions' polarisation beyond it. The motion and its forces are only those within the cell. By the forces that set off that motion, the phonons' mean energy is 47 meV, and so the Huang–Rhys factor is 24. That makes the band 0.54 eV wide at half its height in the cold, and 0.64 eV at 300 K. The two states' parabolas cross 2.9 eV up, which is the classical barrier to capture without light. Any error in HSE06's gap passes into these energies. Stiff modes rule the phonons' mean energy, so the Huang–Rhys factor is a lower bound. This hybrid's light, as it's calculated here, wasn't checked against measurement.", "At a charge of −1 the defect has more electrons than its kind usually holds. The extra electrons may be trapped on the host's atoms beside it, and no run shows whether they would be lower if trapped far away.", "No starting structure put a second electron into the first one's distortion, so a state with two may lie lower than any here, which would deepen its level or add one.", "HSE06 often makes so wide a gap too narrow, by a few tenths of an eV or, in the widest, by over 2 eV, so levels may lie further from one edge or both than is given, and one just inside the true gap may be missed."], "on DD-RSH-CAM": ["Our DFT code then relaxed the perfect cell and five of the defect's structures in DD-RSH-CAM, on the same lattice. The perfect cell's atoms hardly moved. The valence-band top and the gap of 6.73 eV are DD-RSH-CAM's by our DFT code for the crystal's own cell, whose atoms were relaxed likewise, but on a k-mesh and with its symmetry kept. That narrowed the gap by 0.01 eV. The 4f electrons of Dy are held in the core, so any band edge, level or trapping that they would bring is left out. DD-RSH-CAM's share of exact exchange falls from 100% at short range to 25% at long range, which is the inverse of the crystal's electronic permittivity, and is half way between at 0.3 Å.", "A charge more negative than 0 would be unusual for this defect, and isn't counted.", "At each structure's end our DFT code searched for a lower electronic state, with the net spin free. The atoms were held in that search, so it can miss a state that is lower only once they have moved. For the states that count it found none more than 0.03 eV lower.", "With r²SCAN, VASP also relaxed the states that are stable or nearly so in a larger supercell, of 160 atoms whose images lie 15.0 Å apart, and corrected them likewise. That changed their energies by 0.00 eV at +1, −0.03 eV at 0 and −0.03 eV at −1. DD-RSH-CAM wasn't run in that cell, and its energies at those charges are given the same changes. Any other charge takes the change of the nearest one that was repeated without a trapped carrier. Where its own electron is spread and not trapped, that state takes the change of the one without it.", "As the Fermi level rises through the gap, the defect's charge seems to go from +1 to 0, then −1. (+1/0) lies 5.65 eV above the valence-band top and 1.07 eV below the conduction-band bottom. (0/−1) isn't settled, and came out 6.15 eV above the valence-band top and 0.58 eV below the conduction-band bottom.", "Counting from the valence-band top, the study from r²SCAN's energies, in HSE06's gap of 5.5 eV, has (+1/0) at 4.45 eV. That puts (+1/0) 1.01 eV below HSE06's conduction-band bottom. That study's energy at a charge of 0 isn't plain r²SCAN's, whose self-interaction tends to spread a carrier. The trapped electron's energy is taken from its orbital, as calculated in the same structure without that carrier. Not all of that study's levels are settled.", "At a charge of +1, it has 6 O at 2.45 Å and 4 Dy at 2.68 to 2.72 Å. At a charge of 0, with one unpaired electron and 74% of the atoms' spin on four Dy, it has 6 O at 2.41 to 2.51 Å and 4 Dy at 2.73 Å. At a charge of −1, with two unpaired electrons and 73% of the atoms' spin on eight Dy, it has 6 O at 2.37 to 2.50 Å and 4 Dy at 2.70 to 2.77 Å.", "The defect's own relaxation in DD-RSH-CAM gained 0.01 eV at +1, 0.02 eV at 0 and 0.02 eV at −1. With self-interaction taken out, the study in r²SCAN traps an electron 1.01 eV from the conduction-band bottom, at a charge of 0. Methods can differ by half an eV or more on such a carrier, even on one structure.", "At a charge of 0 the defect can capture a hole from the valence-band top, which frees 5.65 eV. The atoms then move, by 4.0 amu^½ Å in mass-weighted distance, and give 1.15 eV to phonons, so the emission peaks at 4.51 eV. Of that relaxation, 0.20 eV is the correction for the cell's size, mostly for the ions' polarisation beyond it. The motion and its forces are only those within the cell. By the forces that set off that motion, the phonons' mean energy is 49 meV, and so the Huang–Rhys factor is 23. That makes the band 0.56 eV wide at half its height in the cold, and 0.65 eV at 300 K. The two states' parabolas cross 4.4 eV up, which is the classical barrier to capture without light. Any error in DD-RSH-CAM's gap passes into these energies. Stiff modes rule the phonons' mean energy, so the Huang–Rhys factor is a lower bound. This hybrid's light, as it's calculated here, wasn't checked against measurement.", "At a charge of −1 the defect has more electrons than its kind usually holds. The extra electrons may be trapped on the host's atoms beside it, and no run shows whether they would be lower if trapped far away.", "No starting structure put a second electron into the first one's distortion, so a state with two may lie lower than any here, which would deepen its level or add one.", "In our tests on oxides of Zn, Cd or main-group metals, DD-RSH-CAM's gap was usually wider than the measured one, in nine of them by 0.7 eV on average. So this gap may be too wide, and levels may lie nearer one edge or both than is given."]}, "run_times": ["HSE06 single point, with a search for lower states, in our DFT code, 2 runs (80 to 81 atoms): 255 to 390 s each on 8 vCPUs (AMD EPYC, Intel Xeon).", "HSE06 relaxation, with a search for lower states, in our DFT code, 6 runs (80 to 81 atoms): 262 to 5,306 s each on 8 vCPUs (AMD EPYC, Intel Xeon).", "HSE06 band edges of the host in our DFT code (40 atoms): 62 s on 16 vCPUs (AMD EPYC).", "HSE06 relaxation of the host's own cell in our DFT code (40 atoms): 125 s on 8 vCPUs (AMD EPYC).", "HSE06 band edges of the host in our DFT code (40 atoms): 200 s on 8 vCPUs (Intel Xeon).", "DD-RSH-CAM single point, with a search for lower states, in our DFT code, 2 runs (80 to 81 atoms): 343 to 574 s each on 8 vCPUs (AMD EPYC).", "DD-RSH-CAM relaxation, with a search for lower states, in our DFT code, 6 runs (80 to 81 atoms): 232 to 5,782 s each on 8 vCPUs (AMD EPYC, Intel Xeon).", "DD-RSH-CAM band edges of the host in our DFT code (40 atoms): 78 s on 16 vCPUs (AMD EPYC).", "DD-RSH-CAM relaxation of the host's own cell in our DFT code (40 atoms): 244 s on 8 vCPUs (AMD EPYC).", "DD-RSH-CAM band edges of the host in our DFT code (40 atoms): 572 s on 8 vCPUs (Intel Xeon).", "HSE06 single point of a reference in our DFT code (1 atoms): 16 s on 8 vCPUs (AMD EPYC).", "r²SCAN single point, with a search for lower states, in our DFT code, 3 runs (80 to 81 atoms): 58 to 148 s each on 8 vCPUs (AMD EPYC, Intel Xeon).", "r²SCAN single point of a reference in our DFT code (1 atoms): 4 s on 8 vCPUs (AMD EPYC)."]}